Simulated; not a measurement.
{"formula": "Cu2ZrSn2S5", "space_group": "C2/m", "property": "orbital make-up of the electronic states", "method": {"name": "r²SCAN, with Löwdin's projections of the states", "program": "our DFT code", "known_error": "In our tests on 61 crystals, our DFT code and VASP agreed within 0.05 eV on a centre and 1 point on a share nine times in ten, but another choice of orbitals often changes a share by 10 to 60% of itself, and typically moves a centre by 0.1 eV, or by 0.3 for an early metal's d and 0.7 for a metal's p."}, "notes": ["Our DFT code projects the states on free atoms' orbitals, made orthogonal by Löwdin's method, and our own script averages over energy, so counts and shares are approximate.", "A shell's centre is the mean energy of the middle 80% of its filled states, over all its element's atoms, and its marks are the means around their 10% and 90% points. Its count includes its share of the bonds, so a formally empty shell has one too.", "Energies are from the valence-band top, and states are counted down to −12 eV, or −17 for Zr 4d, Sn 5s, Sn 5p and S 3p. A shell may have gaps between its marks, so its centre is a mean and needn't be a level. Weight in a distant band can pull a mark far out, and the centre too.", "The shares of the highest filled and the lowest empty state are means over any states that are degenerate with them. Those within 0.3 eV can differ, since a flatter band nearby can outweigh that state.", "The rest of the states lies in shells that aren't named, such as most elements' outer s, or in no orbital, as between the atoms. Most metals' empty p shells aren't projected on, so their neighbours' counts and shares take in part of that weight.", "These states are calculated without spin–orbit coupling, which would split Sn 5p.", "The remaining notes are on the crystal's structure and ground state.", "r²SCAN puts Cu's and Ag's filled d levels too high, so such a compound's gap is typically 0.6 to 1.1 eV too narrow, and can close."], "values": {"filled_shells": {"Cu 3d": {"electrons_per_atom": 9.7, "centre_eV": -2.73, "lower_mark_eV": -4.5, "upper_mark_eV": -1.4}, "Zr 4d": {"electrons_per_atom": 2.7, "centre_eV": null, "lower_mark_eV": null, "upper_mark_eV": -1.6}, "Sn 5s": {"electrons_per_atom": 1.9, "centre_eV": -6.35, "lower_mark_eV": -9.5, "upper_mark_eV": -2.0}, "Sn 5p": {"electrons_per_atom": 1.5, "centre_eV": null, "lower_mark_eV": null, "upper_mark_eV": -1.7}, "S 3p": {"electrons_per_atom": 4.7, "centre_eV": -3.9, "lower_mark_eV": -6.5, "upper_mark_eV": -1.4}}, "shares_within_0.3_eV_of_the_valence_band_top_percent": {"S 3p": 54, "Cu 3d": 20, "Sn 5s": 16, "Sn 5p": 6, "Zr 4d": 2, "the rest": 3}, "shares_within_0.3_eV_of_the_conduction_band_bottom_percent": {"Zr 4d": 43, "Sn 5p": 38, "S 3p": 5, "Cu 3d": 4, "Sn 5s": 1, "the rest": 10}, "shares_of_the_highest_filled_state_percent": {"S 3p": 59, "Sn 5s": 19, "Cu 3d": 17, "Sn 5p": 3, "the rest": 2}, "shares_of_the_lowest_empty_state_percent": {"Zr 4d": 48, "Sn 5p": 37, "Cu 3d": 4, "S 3p": 2, "the rest": 9}}, "structure": {"cell": {"a": 13.517, "b": 3.817, "c": 9.175, "beta": 119.58}, "sites": [["Cu", "4i", 0.4596, 0, 0.7171], ["Zr", "2a", 0, 0, 0], ["Sn", "4i", 0.1786, 0, 0.6498], ["S", "2d", 0, 0.5, 0.5], ["S", "4i", 0.152, 0, 0.3252], ["S", "4i", 0.3819, 0, 0.0329]], "relaxed_in": "r²SCAN", "starting_structure": "a calculated one, made by putting other elements into a structure from the Materials Project or the Crystallography Open Database and relaxing it with the learned potential PET-OMat"}, "ground_state": {"method": "r²SCAN", "program": "our DFT code", "energy_above_hull_meV_per_atom": 52, "magnetic_order": "none"}, "notes_on_the_results": {"notes": ["Part of Zr 4d lies far down, among the s bands, which pull its lower mark down to −10.6 eV, and can pull its centre too, which comes out at −4.08 eV, so neither is given as a value.", "Part of Sn 5p lies far down, among the s bands, which pull its lower mark down to −14.1 eV, and can pull its centre too, which comes out at −5.53 eV, so neither is given as a value."]}, "run_times": {"this_property": ["Our DFT code, r²SCAN single point with density of states (10 atoms, 8×8×8 k-mesh, 16×16×16 k-mesh for the density of states): 77 s on 16 vCPUs (AMD EPYC)."]}}